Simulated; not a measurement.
{"material": "amorphous Sr₀.₆Hf₀.₄O₁.₄ on Si", "family": "amorphous insulators on silicon, germanium and other cubic channels", "design": {"channel": "Si", "host": "Sr", "guest": "Hf", "share": 0.4, "nitrogen": 0}, "what": "one periodic stack of amorphous Sr₀.₆Hf₀.₄O₁.₄ and Si(001), with two interfaces", "formula": "Hf18Sr27O79Si88", "method": "A stack is periodic, with two abrupt interfaces on Si(001), and has no native oxide, interlayer, hydrogen or fixed charge. The insulator has just enough extra anions to take the electrons of the faces' cut bonds. The insulator was melted and quenched between the faces by the learned potential PET-MAD, with every mass set to 25 u, under restraints that keep the channel whole, its back bonds free of anions, the anions apart and the film unpolarised. Then r²SCAN relaxed it for up to about eight steps at one k-point, with the channel's inner planes held, and lined up the two sides by the potentials at their atoms. The insulator's edges are medians over 6 cells of the glass alone, which PET-MAD quenched and r²SCAN relaxed. They are from PBE0 with 1/ε∞ of exact exchange, in one snapshot of PET-MAD's zero-point and 300 K vibrations. The channel's edges are HSE06's at r²SCAN's lattice, with the valence edge raised as spin–orbit coupling raises r²SCAN's. The code is our DFT code, but for the channel's lattice and spin–orbit shift and the glass's ε∞, which are VASP's.", "check_against_measurements": {"summary": "This method failed its check, against internal photoemission from one group on 12 channels and photoemission from seven groups on silicon. Between channels, a change in the insulator's conduction edge over the channel's valence edge was 0.68 eV off (root mean square), where 0.5 was allowed and predicting no change gives 0.70. A change of insulator was 0.69 eV off for electrons, against 0.64, and 0.87 for holes, against 0.92. Without silica, both were about twice as far off as predicting no change. Against internal photoemission, the conduction edges of insulators other than silica lay 0.5 eV too low on silicon, on average, and 0.5 eV too high on germanium. Barriers for holes were 0.7 eV too high on average, and Al₂O₃'s and HfO₂'s on silicon 0.9 to 2.3 eV too high. Nine of the alloy channels weren't compared, SiGe among them. The channel's gap, which the barrier for electrons subtracts, is unchecked, as are the density, the permittivity and the bonds.", "properties": {}}, "caveats": ["The potential feels no long-range field, and it sets where the ions near the interface end up, and so the interface's dipole. Melting eight pairs again in r²SCAN moved their mean barriers by up to 0.7 eV, and the standard errors leave that out.", "A stack has a gap if r²SCAN gives it over 0.3 eV at its one k-point. The others are averaged in, and the mean is unsound if they are the majority.", "By our own rule, a cell is partly crystallised if its cations' strongest Bragg peak is over half a perfect crystal's. Glassy ones have 0.15 to 0.4 of it, and some lie between.", "The hybrid's gaps of these glasses can miss those of real films by about 2 eV either way. Silica's is 9.9 eV against a measured 8.9 (Afanas'ev and Stesmans, 2000)."], "this_stack": {"electron_barrier_ev": 1.234, "hole_barrier_ev": 3.22, "r2scan_gap_at_one_k_point_ev": 1.191}, "mean_of_all_stacks": {"electron_barrier_ev": 1.389, "hole_barrier_ev": 3.064, "percent_with_a_gap": 100.0}, "partly_crystallised": false, "strongest_bragg_peak_of_the_cations": 0.243, "mean_atom_of_the_channel_faces": {"bonds_to_insulator_anions": 2.0, "bonds_to_insulator_cations": 0.0, "bonds_along_the_face": 0.0, "share_with_under_four_bonds": 0.0}, "largest_force_left_ev_angstrom": 0.123, "quench_ps": 13.8, "structure_from_learned_potential": {"lattice_angstrom": [[10.88, 0.0, 0.0], [0.0, 10.88, 0.0], [0.0, 0.0, 32.309]], "sites_fractional": [["Si", 0.9802, 0.9908, 0.4211], ["Si", 0.2687, 0.2749, 0.4268], ["Si", 0.0183, 0.5188, 0.4186], ["Si", 0.2313, 0.719, 0.4232], ["Si", 0.517, 0.0245, 0.4183], ["Si", 0.7223, 0.2331, 0.4269], ["Si", 0.4812, 0.4793, 0.4248], ["Si", 0.7806, 0.7747, 0.4173], ["Si", 0.1293, 0.3746, 0.3802], ["Si", 0.3718, 0.1337, 0.38], ["Si", 0.1292, 0.8763, 0.3821], ["Si", 0.3764, 0.6205, 0.38], ["Si", 0.6242, 0.3764, 0.382], ["Si", 0.8726, 0.135, 0.3814], ["Si", 0.6271, 0.8784, 0.3779], ["Si", 0.8809, 0.6281, 0.3766], ["Si", 0.0015, 0.252, 0.338], ["Si", 0.2511, 0.0019, 0.3383], ["Si", 0.0055, 0.755, 0.3364], ["Si", 0.2512, 0.4992, 0.3367], ["Si", 0.5012, 0.2533, 0.3374], ["Si", 0.7531, 0.0052, 0.3369], ["Si", 0.5001, 0.7496, 0.3376], ["Si", 0.7493, 0.5, 0.338], ["Si", 0.125, 0.125, 0.2946], ["Si", 0.375, 0.375, 0.2946], ["Si", 0.125, 0.625, 0.2946], ["Si", 0.375, 0.875, 0.2946], ["Si", 0.625, 0.125, 0.2946], ["Si", 0.875, 0.375, 0.2946], ["Si", 0.625, 0.625, 0.2946], ["Si", 0.875, 0.875, 0.2946], ["Si", 0.0, 0.0, 0.2526], ["Si", 0.25, 0.25, 0.2526], ["Si", 0.0, 0.5, 0.2526], ["Si", 0.25, 0.75, 0.2526], ["Si", 0.5, 0.0, 0.2526], ["Si", 0.75, 0.25, 0.2526], ["Si", 0.5, 0.5, 0.2526], ["Si", 0.75, 0.75, 0.2526], ["Si", 0.125, 0.375, 0.2105], ["Si", 0.375, 0.125, 0.2105], ["Si", 0.125, 0.875, 0.2105], ["Si", 0.375, 0.625, 0.2105], ["Si", 0.625, 0.375, 0.2105], ["Si", 0.875, 0.125, 0.2105], ["Si", 0.625, 0.875, 0.2105], ["Si", 0.875, 0.625, 0.2105], ["Si", 0.0, 0.25, 0.1684], ["Si", 0.25, 0.0, 0.1684], ["Si", 0.0, 0.75, 0.1684], ["Si", 0.25, 0.5, 0.1684], ["Si", 0.5, 0.25, 0.1684], ["Si", 0.75, 0.0, 0.1684], ["Si", 0.5, 0.75, 0.1684], ["Si", 0.75, 0.5, 0.1684], ["Si", 0.125, 0.125, 0.1263], ["Si", 0.375, 0.375, 0.1263], ["Si", 0.125, 0.625, 0.1263], ["Si", 0.375, 0.875, 0.1263], ["Si", 0.625, 0.125, 0.1263], ["Si", 0.875, 0.375, 0.1263], ["Si", 0.625, 0.625, 0.1263], ["Si", 0.875, 0.875, 0.1263], ["Si", 0.9988, 0.0012, 0.0823], ["Si", 0.2509, 0.2495, 0.0822], ["Si", 0.0019, 0.4988, 0.0833], ["Si", 0.2472, 0.7554, 0.0832], ["Si", 0.4994, 0.9997, 0.0836], ["Si", 0.7521, 0.2456, 0.086], ["Si", 0.4983, 0.5023, 0.0833], ["Si", 0.7454, 0.7527, 0.0824], ["Si", 0.1295, 0.3759, 0.039], ["Si", 0.3795, 0.125, 0.04], ["Si", 0.127, 0.8844, 0.0381], ["Si", 0.3736, 0.6316, 0.0411], ["Si", 0.6266, 0.3678, 0.0456], ["Si", 0.867, 0.1218, 0.0407], ["Si", 0.6197, 0.8791, 0.0383], ["Si", 0.8724, 0.6248, 0.0418], ["Si", 0.9756, 0.2676, 0.0019], ["Si", 0.2707, 0.9955, 0.9935], ["Si", 0.0179, 0.7331, 0.0008], ["Si", 0.2363, 0.5268, 0.9971], ["Si", 0.5262, 0.2335, 0.9999], ["Si", 0.7279, 0.0185, 0.9936], ["Si", 0.4689, 0.7759, 0.9961], ["Si", 0.7631, 0.4709, 0.0035], ["O", 0.4497, 0.6089, 0.8585], ["Sr", 0.7617, 0.8059, 0.7611], ["O", 0.2089, 0.3114, 0.6823], ["O", 0.9467, 0.2239, 0.6502], ["Hf", 0.49, 0.4896, 0.8143], ["Sr", 0.9102, 0.389, 0.7802], ["O", 0.3279, 0.027, 0.5442], ["O", 0.6283, 0.4152, 0.8591], ["O", 0.6057, 0.8162, 0.6233], ["O", 0.8451, 0.3572, 0.5453], ["O", 0.284, 0.5665, 0.6635], ["Sr", 0.8482, 0.4274, 0.6175], ["O", 0.8113, 0.6978, 0.5459], ["Hf", 0.6566, 0.2693, 0.8246], ["Hf", 0.6481, 0.5197, 0.7333], ["O", 0.1237, 0.0818, 0.686], ["O", 0.9553, 0.4589, 0.4586], ["O", 0.043, 0.0684, 0.8758], ["Sr", 0.8354, 0.3552, 0.9081], ["O", 0.364, 0.8796, 0.979], ["Sr", 0.9705, 0.0955, 0.8066], ["O", 0.627, 0.1188, 0.862], ["O", 0.2689, 0.2249, 0.868], ["O", 0.2812, 0.5126, 0.9498], ["O", 0.9038, 0.1754, 0.7392], ["Hf", 0.7578, 0.8161, 0.6642], ["O", 0.9437, 0.8078, 0.8092], ["Sr", 0.7936, 0.625, 0.8387], ["Hf", 0.0352, 0.2381, 0.7032], ["Hf", 0.2254, 0.9431, 0.5872], ["Hf", 0.6639, 0.6811, 0.5818], ["O", 0.017, 0.0389, 0.4671], ["O", 0.9719, 0.766, 0.9551], ["O", 0.2416, 0.067, 0.9493], ["O", 0.7097, 0.254, 0.6095], ["O", 0.2908, 0.7563, 0.4673], ["O", 0.6577, 0.6919, 0.7039], ["Sr", 0.3261, 0.6253, 0.5351], ["Sr", 0.1776, 0.8669, 0.7099], ["Hf", 0.3031, 0.166, 0.658], ["O", 0.4764, 0.2884, 0.8073], ["O", 0.5923, 0.5161, 0.5972], ["O", 0.6227, 0.6187, 0.7917], ["Sr", 0.3089, 0.2557, 0.5499], ["Sr", 0.9481, 0.8816, 0.8936], ["Hf", 0.9752, 0.6033, 0.7054], ["O", 0.1084, 0.6563, 0.7415], ["O", 0.2254, 0.838, 0.7873], ["O", 0.1192, 0.6231, 0.9914], ["O", 0.4411, 0.9347, 0.8712], ["Sr", 0.4373, 0.7627, 0.7776], ["O", 0.8386, 0.2518, 0.834], ["O", 0.7538, 0.2748, 0.4741], ["O", 0.1888, 0.1356, 0.6094], ["Sr", 0.4781, 0.6485, 0.6628], ["Sr", 0.7668, 0.522, 0.4919], ["O", 0.3744, 0.3785, 0.4379], ["O", 0.9119, 0.7799, 0.699], ["Sr", 0.4431, 0.1325, 0.9094], ["O", 0.7243, 0.0603, 0.5397], ["O", 0.8351, 0.5709, 0.7443], ["O", 0.5913, 0.9207, 0.7929], ["O", 0.0318, 0.5407, 0.6443], ["Sr", 0.533, 0.9745, 0.5715], ["Sr", 0.7445, 0.7211, 0.9437], ["O", 0.6863, 0.373, 0.7716], ["Hf", 0.1716, 0.3722, 0.835], ["Sr", 0.5228, 0.7623, 0.4698], ["Sr", 0.9854, 0.2641, 0.4902], ["Hf", 0.4767, 0.967, 0.684], ["O", 0.8464, 0.9686, 0.6392], ["O", 0.3585, 0.3254, 0.6229], ["O", 0.4574, 0.9698, 0.4595], ["O", 0.2165, 0.226, 0.471], ["O", 0.8738, 0.3751, 0.9873], ["O", 0.058, 0.5242, 0.8218], ["Sr", 0.7389, 0.1538, 0.681], ["Sr", 0.0714, 0.5735, 0.9138], ["O", 0.621, 0.4186, 0.677], ["Sr", 0.343, 0.1228, 0.7948], ["O", 0.0709, 0.3497, 0.8889], ["O", 0.5309, 0.7484, 0.544], ["O", 0.6905, 0.5063, 0.9622], ["O", 0.2083, 0.7789, 0.5635], ["Hf", 0.1306, 0.1804, 0.9097], ["O", 0.5352, 0.5371, 0.4667], ["O", 0.6227, 0.1257, 0.9812], ["O", 0.0185, 0.4193, 0.7171], ["O", 0.3658, 0.9697, 0.632], ["O", 0.657, 0.9507, 0.6985], ["O", 0.5299, 0.2763, 0.5578], ["O", 0.3633, 0.0767, 0.715], ["O", 0.6249, 0.1208, 0.4315], ["Hf", 0.6098, 0.9395, 0.8519], ["O", 0.8777, 0.8835, 0.4322], ["O", 0.4028, 0.8179, 0.7056], ["O", 0.1305, 0.2599, 0.7888], ["O", 0.7778, 0.9538, 0.9529], ["O", 0.5056, 0.1606, 0.6532], ["O", 0.8627, 0.5672, 0.9011], ["Hf", 0.5474, 0.3365, 0.6236], ["O", 0.4632, 0.5283, 0.7469], ["Sr", 0.87, 0.9121, 0.5161], ["Hf", 0.7054, 0.2368, 0.5456], ["Hf", 0.1012, 0.7192, 0.8094], ["Sr", 0.2448, 0.9854, 0.4783], ["O", 0.1218, 0.6202, 0.4337], ["Hf", 0.0108, 0.0438, 0.6293], ["Sr", 0.2507, 0.4732, 0.7363], ["O", 0.8025, 0.6686, 0.6286], ["O", 0.7365, 0.7239, 0.4612], ["O", 0.1337, 0.7429, 0.8698], ["O", 0.0139, 0.2103, 0.9576], ["O", 0.3028, 0.4727, 0.8105], ["O", 0.4722, 0.2951, 0.9586], ["Hf", 0.1983, 0.4478, 0.6329], ["Sr", 0.3416, 0.7638, 0.8996], ["O", 0.5134, 0.7151, 0.953], ["Sr", 0.0089, 0.7213, 0.5969], ["Sr", 0.4961, 0.4952, 0.9262], ["O", 0.7332, 0.8197, 0.8714], ["O", 0.108, 0.887, 0.6374], ["O", 0.211, 0.4655, 0.5721], ["O", 0.0356, 0.9884, 0.5688]]}, "structure_after_r2scan": {"lattice_angstrom": [[10.88, 0.0, 0.0], [0.0, 10.88, 0.0], [0.0, 0.0, 32.309]], "sites_fractional": [["Si", 0.9792, 0.9883, 0.4201], ["Si", 0.2679, 0.2746, 0.4258], ["Si", 0.0177, 0.519, 0.4187], ["Si", 0.2287, 0.7191, 0.4225], ["Si", 0.5172, 0.0224, 0.4187], ["Si", 0.7212, 0.2312, 0.4259], ["Si", 0.4791, 0.4782, 0.4245], ["Si", 0.7783, 0.7735, 0.4166], ["Si", 0.128, 0.3748, 0.38], ["Si", 0.3719, 0.1319, 0.3804], ["Si", 0.1279, 0.8753, 0.3814], ["Si", 0.3747, 0.6204, 0.38], ["Si", 0.6234, 0.3759, 0.382], ["Si", 0.8723, 0.1341, 0.3812], ["Si", 0.6256, 0.8776, 0.3776], ["Si", 0.8794, 0.627, 0.3766], ["Si", 0.0011, 0.2516, 0.3377], ["Si", 0.2509, 0.0015, 0.3381], ["Si", 0.0042, 0.7536, 0.3361], ["Si", 0.2507, 0.4986, 0.3365], ["Si", 0.5006, 0.2524, 0.3373], ["Si", 0.7523, 0.0043, 0.3368], ["Si", 0.4991, 0.7486, 0.3374], ["Si", 0.7485, 0.4992, 0.3377], ["Si", 0.125, 0.125, 0.2946], ["Si", 0.375, 0.375, 0.2946], ["Si", 0.125, 0.625, 0.2946], ["Si", 0.375, 0.875, 0.2946], ["Si", 0.625, 0.125, 0.2946], ["Si", 0.875, 0.375, 0.2946], ["Si", 0.625, 0.625, 0.2946], ["Si", 0.875, 0.875, 0.2946], ["Si", 0.0, 0.0, 0.2526], ["Si", 0.25, 0.25, 0.2526], ["Si", 0.0, 0.5, 0.2526], ["Si", 0.25, 0.75, 0.2526], ["Si", 0.5, 0.0, 0.2526], ["Si", 0.75, 0.25, 0.2526], ["Si", 0.5, 0.5, 0.2526], ["Si", 0.75, 0.75, 0.2526], ["Si", 0.125, 0.375, 0.2105], ["Si", 0.375, 0.125, 0.2105], ["Si", 0.125, 0.875, 0.2105], ["Si", 0.375, 0.625, 0.2105], ["Si", 0.625, 0.375, 0.2105], ["Si", 0.875, 0.125, 0.2105], ["Si", 0.625, 0.875, 0.2105], ["Si", 0.875, 0.625, 0.2105], ["Si", 0.0, 0.25, 0.1684], ["Si", 0.25, 0.0, 0.1684], ["Si", 0.0, 0.75, 0.1684], ["Si", 0.25, 0.5, 0.1684], ["Si", 0.5, 0.25, 0.1684], ["Si", 0.75, 0.0, 0.1684], ["Si", 0.5, 0.75, 0.1684], ["Si", 0.75, 0.5, 0.1684], ["Si", 0.125, 0.125, 0.1263], ["Si", 0.375, 0.375, 0.1263], ["Si", 0.125, 0.625, 0.1263], ["Si", 0.375, 0.875, 0.1263], ["Si", 0.625, 0.125, 0.1263], ["Si", 0.875, 0.375, 0.1263], ["Si", 0.625, 0.625, 0.1263], ["Si", 0.875, 0.875, 0.1263], ["Si", 0.9996, 0.0004, 0.0828], ["Si", 0.2513, 0.2489, 0.0827], ["Si", 0.0025, 0.498, 0.0836], ["Si", 0.2477, 0.7545, 0.0834], ["Si", 0.5, 0.9987, 0.0839], ["Si", 0.7526, 0.2448, 0.0863], ["Si", 0.4992, 0.5013, 0.0838], ["Si", 0.7464, 0.7513, 0.0828], ["Si", 0.1301, 0.3748, 0.0394], ["Si", 0.3793, 0.1243, 0.0406], ["Si", 0.1265, 0.883, 0.0385], ["Si", 0.3747, 0.6295, 0.0418], ["Si", 0.626, 0.367, 0.0461], ["Si", 0.8684, 0.1204, 0.0413], ["Si", 0.621, 0.8766, 0.0391], ["Si", 0.8723, 0.6231, 0.0424], ["Si", 0.9761, 0.2665, 0.003], ["Si", 0.2722, 0.9924, 0.9949], ["Si", 0.0184, 0.7303, 0.0018], ["Si", 0.2371, 0.5253, 0.9982], ["Si", 0.528, 0.2299, 0.0007], ["Si", 0.7298, 0.0156, 0.9953], ["Si", 0.4701, 0.7733, 0.9975], ["Si", 0.7639, 0.4687, 0.0042], ["O", 0.4553, 0.603, 0.8596], ["Sr", 0.762, 0.7974, 0.7606], ["O", 0.2106, 0.3048, 0.6822], ["O", 0.9445, 0.2204, 0.6499], ["Hf", 0.4934, 0.4837, 0.8153], ["Sr", 0.9125, 0.3812, 0.7806], ["O", 0.3218, 0.0267, 0.5426], ["O", 0.6311, 0.4062, 0.8588], ["O", 0.6, 0.8136, 0.6236], ["O", 0.8451, 0.3519, 0.5449], ["O", 0.2812, 0.5608, 0.6642], ["Sr", 0.8435, 0.4244, 0.6164], ["O", 0.806, 0.6937, 0.5451], ["Hf", 0.6581, 0.2615, 0.8237], ["Hf", 0.6494, 0.5104, 0.733], ["O", 0.1239, 0.0763, 0.6854], ["O", 0.9553, 0.4585, 0.4589], ["O", 0.045, 0.0678, 0.8766], ["Sr", 0.8351, 0.3515, 0.9082], ["O", 0.3663, 0.8777, 0.9806], ["Sr", 0.9738, 0.0857, 0.8066], ["O", 0.6262, 0.1113, 0.8607], ["O", 0.2713, 0.2258, 0.8704], ["O", 0.2815, 0.5093, 0.9507], ["O", 0.9079, 0.1703, 0.7394], ["Hf", 0.7562, 0.8101, 0.664], ["O", 0.9477, 0.8062, 0.8082], ["Sr", 0.7992, 0.6254, 0.8391], ["Hf", 0.0359, 0.2328, 0.7022], ["Hf", 0.2187, 0.9418, 0.5849], ["Hf", 0.6595, 0.6786, 0.5808], ["O", 0.0165, 0.0353, 0.4663], ["O", 0.9717, 0.7612, 0.9559], ["O", 0.2411, 0.0627, 0.9506], ["O", 0.7092, 0.248, 0.6082], ["O", 0.2887, 0.7587, 0.4665], ["O", 0.6575, 0.6839, 0.7037], ["Sr", 0.321, 0.625, 0.5327], ["Sr", 0.1797, 0.8607, 0.7084], ["Hf", 0.3028, 0.1585, 0.6564], ["O", 0.4775, 0.283, 0.8071], ["O", 0.5919, 0.5119, 0.5963], ["O", 0.6263, 0.6096, 0.7917], ["Sr", 0.3072, 0.2548, 0.5475], ["Sr", 0.9502, 0.882, 0.8959], ["Hf", 0.9778, 0.5956, 0.7059], ["O", 0.1107, 0.6502, 0.742], ["O", 0.2292, 0.8332, 0.7872], ["O", 0.1208, 0.6219, 0.9921], ["O", 0.4451, 0.9267, 0.8737], ["Sr", 0.4399, 0.7548, 0.7747], ["O", 0.8396, 0.2434, 0.8339], ["O", 0.7523, 0.273, 0.4735], ["O", 0.1845, 0.1336, 0.6084], ["Sr", 0.4791, 0.6358, 0.6622], ["Sr", 0.7639, 0.5187, 0.4901], ["O", 0.3725, 0.3778, 0.4382], ["O", 0.9098, 0.7708, 0.6986], ["Sr", 0.4437, 0.1274, 0.9096], ["O", 0.7229, 0.0559, 0.5386], ["O", 0.836, 0.5619, 0.7437], ["O", 0.5915, 0.9097, 0.7936], ["O", 0.0297, 0.5341, 0.6447], ["Sr", 0.5275, 0.9703, 0.5679], ["Sr", 0.7443, 0.718, 0.9449], ["O", 0.6885, 0.3612, 0.7699], ["Hf", 0.1737, 0.3683, 0.8364], ["Sr", 0.5206, 0.7591, 0.468], ["Sr", 0.9843, 0.2605, 0.488], ["Hf", 0.4778, 0.9579, 0.6804], ["O", 0.8444, 0.9652, 0.641], ["O", 0.3576, 0.3198, 0.6222], ["O", 0.4608, 0.9687, 0.4608], ["O", 0.2146, 0.2253, 0.4701], ["O", 0.8743, 0.373, 0.9879], ["O", 0.0594, 0.5206, 0.8218], ["Sr", 0.7379, 0.1479, 0.6806], ["Sr", 0.0705, 0.5703, 0.9148], ["O", 0.6188, 0.4131, 0.6759], ["Sr", 0.3427, 0.1197, 0.7919], ["O", 0.0699, 0.3473, 0.8896], ["O", 0.5259, 0.7456, 0.5434], ["O", 0.6908, 0.5034, 0.9628], ["O", 0.2021, 0.7768, 0.562], ["Hf", 0.1318, 0.1789, 0.9109], ["O", 0.5333, 0.5343, 0.4669], ["O", 0.6248, 0.1225, 0.9828], ["O", 0.0228, 0.413, 0.718], ["O", 0.3598, 0.9672, 0.6297], ["O", 0.6553, 0.9441, 0.6987], ["O", 0.529, 0.2708, 0.5568], ["O", 0.3656, 0.0669, 0.7129], ["O", 0.6249, 0.1187, 0.432], ["Hf", 0.6104, 0.932, 0.8523], ["O", 0.8762, 0.8816, 0.4317], ["O", 0.4034, 0.8101, 0.703], ["O", 0.1358, 0.2539, 0.7905], ["O", 0.7808, 0.9514, 0.9545], ["O", 0.5065, 0.1531, 0.6514], ["O", 0.8621, 0.5638, 0.9016], ["Hf", 0.5466, 0.3282, 0.6218], ["O", 0.4649, 0.5209, 0.747], ["Sr", 0.8671, 0.9057, 0.5138], ["Hf", 0.705, 0.2322, 0.5438], ["Hf", 0.1038, 0.7157, 0.8093], ["Sr", 0.2455, 0.987, 0.4752], ["O", 0.12, 0.6207, 0.4347], ["Hf", 0.0077, 0.0394, 0.6287], ["Sr", 0.2522, 0.4647, 0.7372], ["O", 0.7983, 0.6665, 0.6268], ["O", 0.7348, 0.723, 0.4608], ["O", 0.1341, 0.7383, 0.8698], ["O", 0.0156, 0.209, 0.9587], ["O", 0.3051, 0.4689, 0.812], ["O", 0.4742, 0.2896, 0.9589], ["Hf", 0.1979, 0.4423, 0.633], ["Sr", 0.3429, 0.7559, 0.9005], ["O", 0.5137, 0.7114, 0.9543], ["Sr", 0.008, 0.714, 0.596], ["Sr", 0.4968, 0.4894, 0.9276], ["O", 0.7373, 0.8172, 0.8724], ["O", 0.1052, 0.8828, 0.6363], ["O", 0.2115, 0.4662, 0.5727], ["O", 0.0294, 0.9864, 0.5684]]}, "definitions": "The barrier for holes is the channel's valence edge less the insulator's, and that for electrons is the insulator's conduction edge less the channel's. By our own rule, the glass's valence edge passes over one filled level for every 20 anions, which in oxides usually puts it 0.2 to 0.7 eV under the highest, and with nitrogen can put it further. Its conduction edge passes over up to as many empty levels that are spread over fewer than ten atoms.", "run_times": ["r²SCAN and HSE06 on the channel's crystal in our DFT code (8 atoms): 26 s on 16 vCPUs (Intel Xeon).", "melt, quench and vibrations of the glass with PET-MAD, 6 runs (101 atoms): 1,459 to 1,551 s each on 4 vCPUs (AMD EPYC).", "r²SCAN relaxation of the glass in our DFT code, 6 runs (101 atoms): 190 to 636 s each on 16 vCPUs (AMD EPYC, Intel Xeon).", "levels of the glass in our DFT code, once with HSE06 and twice with dielectric-dependent PBE0, 6 runs (101 atoms): 449 to 887 s each on 16 vCPUs (AMD EPYC, Intel Xeon).", "melt and quench of the insulator on the channel with PET-MAD, 10 runs (212 atoms): 566 to 1,265 s each on 16 vCPUs (AMD EPYC, Intel Xeon).", "r²SCAN relaxation of the stack in our DFT code, 10 runs (212 atoms): 195 to 474 s each on 16 vCPUs (AMD EPYC, Intel Xeon)."]}